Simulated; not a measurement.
{"series": "Dopants on 6.25% of the In sites of In₂O₃ (1.9×10²¹ cm⁻³)", "what_changes": "the dopant", "about": "These values are gathered from the members' own records, and the series may have further members that aren't given here. A pair of members is compared in the methods that have both. The methods disagree on it if two put it in opposite orders, each by more than any stated margin, and it's otherwise too close to tell if one is within that margin. Signs are counted likewise. A percentage is null where the mean size is within the margin. Agreement between methods doesn't show that they're right.", "quantities": [{"quantity": "free electrons for each dopant, with holes negative", "methods_and_checks": ["Plane-wave PAW calculations in VASP 6.6.1 (our patched build) of ordered supercells with the undoped lattice, on r²SCAN's structures (with rVV10 in a layered host), with no spin–orbit coupling. Our own script unfolds their bands onto the host's."]}, {"quantity": "the gap between the cell's own filled and empty bands, at the undoped lattice, in eV", "methods_and_checks": ["Plane-wave PAW calculations in VASP 6.6.1 (our patched build) of ordered supercells with the undoped lattice, on r²SCAN's structures (with rVV10 in a layered host), with no spin–orbit coupling. Our own script unfolds their bands onto the host's. It's over the k-points that were run, and counts the dopant's own bands. It's negative where they overlap, and isn't given where the carriers are clearly free or a band is partly filled. "], "agreement": {"margin": 0.01, "all methods": {"on_each_pair's_order": {"agree": 59, "disagree": 3, "too_close_to_tell": 3}}, "TASK against HSE06": {"on_each_pair's_order": {"agree": 53, "disagree": 0, "too_close_to_tell": 2}, "mean_difference": 0.0268, "mean_absolute_difference_as_percent_of_the_mean_size": 3.4}, "r²SCAN against HSE06": {"on_each_pair's_order": {"agree": 41, "disagree": 3, "too_close_to_tell": 1}, "mean_difference": -0.864, "mean_absolute_difference_as_percent_of_the_mean_size": 35.4}, "LAK against HSE06": {"on_each_pair's_order": {"agree": 41, "disagree": 2, "too_close_to_tell": 2}, "mean_difference": -0.64, "mean_absolute_difference_as_percent_of_the_mean_size": 26.2}}}, {"quantity": "the change in the gap between the host's band edges, at the undoped lattice, in eV", "methods_and_checks": ["Plane-wave PAW calculations in VASP 6.6.1 (our patched build) of ordered supercells with the undoped lattice, on r²SCAN's structures (with rVV10 in a layered host), with no spin–orbit coupling. Our own script unfolds their bands onto the host's. None of these functionals has the carriers' dynamical screening, which narrows a real doped crystal's gap, and only the hybrid has part of their exchange. The gap's narrowing by carriers missed our check: for Si in β-Ga₂O₃ and Zn in GaAs, HSE06 gave only about 12% of that inferred from measurements, and the meta-GGAs about 5%. For 11 isovalent dopants in tetrahedral hosts and In₂O₃, HSE06's change of gap, with the lattice free, always had the measured sign, and a median error of 0.02 eV, or 18% (15 to 34% in the meta-GGAs). It missed our check on the differences between one host's dopants. The array's shape matters. For 147 dopants in two shapes of cell, scaled to one concentration, r²SCAN's change of gap differed by a median of 0.012 eV (28% of it), and for one in ten by over 0.04 eV, or more than its own size. The edges are the host's own, at 0.19 of the way from Γ to H and at Γ, and each is the mean of any states that the dopant splits, at one k-point of the cell. Its own states, a split-off one or another valley may lie further into the gap."], "agreement": {"margin": 0.01, "all methods": {"on_each_pair's_order": {"agree": 162, "disagree": 23, "too_close_to_tell": 24}}, "HSE06 against r²SCAN": {"on_each_pair's_order": {"agree": 158, "disagree": 17, "too_close_to_tell": 15}, "mean_difference": -0.107, "mean_absolute_difference_as_percent_of_the_mean_size": 63.3}, "LAK against r²SCAN": {"on_each_pair's_order": {"agree": 166, "disagree": 2, "too_close_to_tell": 22}, "mean_difference": -0.00405, "mean_absolute_difference_as_percent_of_the_mean_size": 7.9}, "TASK against r²SCAN": {"on_each_pair's_order": {"agree": 156, "disagree": 6, "too_close_to_tell": 9}, "mean_difference": -0.0468, "mean_absolute_difference_as_percent_of_the_mean_size": 27.8}}}, {"quantity": "the change in the gap once the lattice is free, in eV", "methods_and_checks": ["Plane-wave PAW calculations in VASP 6.6.1 (our patched build) of ordered supercells with the undoped lattice, on r²SCAN's structures (with rVV10 in a layered host), with no spin–orbit coupling. Our own script unfolds their bands onto the host's. None of these functionals has the carriers' dynamical screening, which narrows a real doped crystal's gap, and only the hybrid has part of their exchange. The gap's narrowing by carriers missed our check: for Si in β-Ga₂O₃ and Zn in GaAs, HSE06 gave only about 12% of that inferred from measurements, and the meta-GGAs about 5%. For 11 isovalent dopants in tetrahedral hosts and In₂O₃, HSE06's change of gap, with the lattice free, always had the measured sign, and a median error of 0.02 eV, or 18% (15 to 34% in the meta-GGAs). It missed our check on the differences between one host's dopants. The array's shape matters. For 147 dopants in two shapes of cell, scaled to one concentration, r²SCAN's change of gap differed by a median of 0.012 eV (28% of it), and for one in ten by over 0.04 eV, or more than its own size. The edges are the host's own, at 0.19 of the way from Γ to H and at Γ, and each is the mean of any states that the dopant splits, at one k-point of the cell. Its own states, a split-off one or another valley may lie further into the gap. To that is added the undoped host's change of gap, in r²SCAN, under the strain that would free the doped cell."], "agreement": {"margin": 0.01, "all methods": {"on_each_pair's_order": {"agree": 157, "disagree": 32, "too_close_to_tell": 20}}, "HSE06 against r²SCAN": {"on_each_pair's_order": {"agree": 149, "disagree": 24, "too_close_to_tell": 17}, "mean_difference": -0.107, "mean_absolute_difference_as_percent_of_the_mean_size": 71.8}, "LAK against r²SCAN": {"on_each_pair's_order": {"agree": 166, "disagree": 0, "too_close_to_tell": 24}, "mean_difference": -0.0042, "mean_absolute_difference_as_percent_of_the_mean_size": 9.0}, "TASK against r²SCAN": {"on_each_pair's_order": {"agree": 145, "disagree": 9, "too_close_to_tell": 17}, "mean_difference": -0.0468, "mean_absolute_difference_as_percent_of_the_mean_size": 32.3}}}, {"quantity": "the lattice's mean linear strain over the dopants' density, in Å³", "methods_and_checks": [{"for": ["B", "Al", "Si", "P", "Sc", "Ti", "Ga", "Ge", "Se", "Y", "Zr", "Nb", "Sn", "Sb", "La", "Lu", "Hf", "Ta", "W", "Tl", "Pb", "Bi"], "about": "r²SCAN in VASP 6.6.1 (our patched build): the stress of an ordered supercell, relaxed at the undoped lattice, over the host's stiffness. Against measured lattices, for 17 dopants in Si, Ge, diamond, GaAs, GaSb and two oxides, the median error in the strain over the dopants' density was 0.25 Å³, or 9%, with every sign right, which passed our check. In those oxides, Nb's in SrTiO₃ was 1% too large, and Sn's in In₂O₃ 37% too small. It has no layered host."}, {"for": ["Mo", "Ce"], "about": "r²SCAN in VASP 6.6.1 (our patched build): the stress of an ordered supercell, relaxed at the undoped lattice, over the host's stiffness. Against measured lattices, for 17 dopants in Si, Ge, diamond, GaAs, GaSb and two oxides, the median error in the strain over the dopants' density was 0.25 Å³, or 9%, with every sign right, which passed our check. In those oxides, Nb's in SrTiO₃ was 1% too large, and Sn's in In₂O₃ 37% too small. It has no layered host. "}]}, {"quantity": "the Fermi level's depth into the conduction band, in eV", "methods_and_checks": ["Plane-wave PAW calculations in VASP 6.6.1 (our patched build) of ordered supercells with the undoped lattice, on r²SCAN's structures (with rVV10 in a layered host), with no spin–orbit coupling. Our own script unfolds their bands onto the host's. The rise of the absorption edge, or of the Fermi level over the valence edge, missed our check: for 10 donors in oxides and GaN, HSE06's was always above the measured one, by a median of 0.24 eV, or 82%, and the meta-GGAs' by 0.23 to 0.29 eV. It had the right order in 39 of the 41 pairs of one lab's samples that differ by over 0.05 eV. Between two shapes of cell, for 120 donors and acceptors in r²SCAN, the dopant's effect on the Fermi level differed by a median of 0.006 eV (2% of its depth), and for one in ten by over 0.04 eV (9%). Its effect on the mass differed by under 4% of the mass for nine in ten."], "agreement": {"margin": 0.03, "all methods": {"on_each_pair's_order": {"agree": 57, "disagree": 0, "too_close_to_tell": 7}}, "HSE06 against LAK": {"on_each_pair's_order": {"agree": 39, "disagree": 0, "too_close_to_tell": 6}, "mean_difference": 0.0808, "mean_absolute_difference_as_percent_of_the_mean_size": 8.9}, "r²SCAN against LAK": {"on_each_pair's_order": {"agree": 51, "disagree": 0, "too_close_to_tell": 4}, "mean_difference": 0.0598, "mean_absolute_difference_as_percent_of_the_mean_size": 4.2}, "TASK against LAK": {"on_each_pair's_order": {"agree": 40, "disagree": 0, "too_close_to_tell": 5}, "mean_difference": -0.0438, "mean_absolute_difference_as_percent_of_the_mean_size": 3.0}}}, {"quantity": "the electrons' optical mass, in free electron masses", "methods_and_checks": ["Plane-wave PAW calculations in VASP 6.6.1 (our patched build) of ordered supercells with the undoped lattice, on r²SCAN's structures (with rVV10 in a layered host), with no spin–orbit coupling. Our own script unfolds their bands onto the host's. The masses missed our check against measured plasma energies: for 10 pairs of host and dopant, HSE06's median error was 32%, and the meta-GGAs' 19 to 34%. In HSE06, Mo in In₂O₃ got no mass, and counts as a miss. P in Ge was within 1%, Sn in In₂O₃ about 10% too light, C in GaAs 45% too heavy, and Nb in SrTiO₃ 65% too light. Two labs' masses for Al in ZnO themselves differ by a factor of 1.8. Between two shapes of cell, for 120 donors and acceptors in r²SCAN, the dopant's effect on the Fermi level differed by a median of 0.006 eV (2% of its depth), and for one in ten by over 0.04 eV (9%). Its effect on the mass differed by under 4% of the mass for nine in ten."], "agreement": {"margin": 0.06, "all methods": {"on_each_pair's_order": {"agree": 22, "disagree": 0, "too_close_to_tell": 30}}, "HSE06 against LAK": {"on_each_pair's_order": {"agree": 6, "disagree": 0, "too_close_to_tell": 30}, "mean_difference": -0.0527, "mean_absolute_difference_as_percent_of_the_mean_size": 10.4}, "r²SCAN against LAK": {"on_each_pair's_order": {"agree": 16, "disagree": 0, "too_close_to_tell": 20}, "mean_difference": -0.000667, "mean_absolute_difference_as_percent_of_the_mean_size": 1.1}, "TASK against LAK": {"on_each_pair's_order": {"agree": 17, "disagree": 0, "too_close_to_tell": 19}, "mean_difference": 0.00322, "mean_absolute_difference_as_percent_of_the_mean_size": 2.1}}}, {"quantity": "the electrons' optical mass over that of the undoped host's rigid bands with as many, less one, in %", "methods_and_checks": ["Plane-wave PAW calculations in VASP 6.6.1 (our patched build) of ordered supercells with the undoped lattice, on r²SCAN's structures (with rVV10 in a layered host), with no spin–orbit coupling. Our own script unfolds their bands onto the host's. Between two shapes of cell, for 120 donors and acceptors in r²SCAN, the dopant's effect on the Fermi level differed by a median of 0.006 eV (2% of its depth), and for one in ten by over 0.04 eV (9%). Its effect on the mass differed by under 4% of the mass for nine in ten."], "agreement": {"margin": 8.0, "all methods": {"on_each_pair's_order": {"agree": 12, "disagree": 0, "too_close_to_tell": 40}}, "HSE06 against LAK": {"on_each_pair's_order": {"agree": 10, "disagree": 0, "too_close_to_tell": 26}, "mean_difference": -6.44, "mean_absolute_difference_as_percent_of_the_mean_size": 69.0}, "r²SCAN against LAK": {"on_each_pair's_order": {"agree": 13, "disagree": 0, "too_close_to_tell": 23}, "mean_difference": -0.444, "mean_absolute_difference_as_percent_of_the_mean_size": 13.0}, "TASK against LAK": {"on_each_pair's_order": {"agree": 6, "disagree": 0, "too_close_to_tell": 30}, "mean_difference": 1.22, "mean_absolute_difference_as_percent_of_the_mean_size": null}}}, {"quantity": "the rise of the vertical absorption edge with electrons, at the undoped lattice, in eV", "methods_and_checks": ["Plane-wave PAW calculations in VASP 6.6.1 (our patched build) of ordered supercells with the undoped lattice, on r²SCAN's structures (with rVV10 in a layered host), with no spin–orbit coupling. Our own script unfolds their bands onto the host's. None of these functionals has the carriers' dynamical screening, which narrows a real doped crystal's gap, and only the hybrid has part of their exchange. The rise of the absorption edge, or of the Fermi level over the valence edge, missed our check: for 10 donors in oxides and GaN, HSE06's was always above the measured one, by a median of 0.24 eV, or 82%, and the meta-GGAs' by 0.23 to 0.29 eV. It had the right order in 39 of the 41 pairs of one lab's samples that differ by over 0.05 eV."], "agreement": {"margin": 0.03, "all methods": {"on_each_pair's_order": {"agree": 45, "disagree": 0, "too_close_to_tell": 9}}, "r²SCAN against HSE06": {"on_each_pair's_order": {"agree": 30, "disagree": 0, "too_close_to_tell": 6}, "mean_difference": 0.123, "mean_absolute_difference_as_percent_of_the_mean_size": 8.1}, "LAK against HSE06": {"on_each_pair's_order": {"agree": 36, "disagree": 0, "too_close_to_tell": 9}, "mean_difference": 0.0778, "mean_absolute_difference_as_percent_of_the_mean_size": 5.0}, "TASK against HSE06": {"on_each_pair's_order": {"agree": 31, "disagree": 0, "too_close_to_tell": 5}, "mean_difference": -0.0362, "mean_absolute_difference_as_percent_of_the_mean_size": 5.2}}}]}